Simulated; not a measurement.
{"formula": "TiCoNi2", "space_group": "P4/mmm", "property": "plasma frequency and Fermi velocity", "method": {"name": "r²SCAN", "program": "The DFT code and BoltzTraP2 26.3.1", "known_error": "In our tests on 28 metals, its plasma frequencies missed the measured ones by 13% in the median and were mostly too high, most of all in the magnets Fe and FeSn, at 1.7 and 2.6 times the measured."}, "notes": ["BoltzTraP2 interpolated the bands from 392 irreducible k-points. The sums over the Fermi surface are at 300 K, without spin–orbit coupling. The plasma frequency is Drude's, unscreened. All electrons are taken to have one mean free path λ, which isn't calculated. Correlations that make electrons heavier are left out.", "These are the figures of the magnetic order that is given, and can change much with that order.", "The remaining notes are on the crystal's structure and ground state.", "r²SCAN puts the magnetic metals Cr, Fe and Co too low in energy beside many of their compounds, so one that has been made can seem unstable, most of all where that element is among its competing phases.", "r²SCAN can give a metal moments that are too large, or that the real one lacks, and can choose the wrong order."], "values": {"plasma_frequency_eV": 3.21, "rms_fermi_velocity_1e5_m_per_s": 3.23, "resistivity_times_mean_free_path_1e-16_ohm_m2": 21.3, "lowest_plasma_frequency_eV": 3.03, "highest_plasma_frequency_eV": 3.53, "resistivity_times_mean_free_path_along_best_axis_1e-16_ohm_m2": 16.5, "resistivity_times_mean_free_path_along_worst_axis_1e-16_ohm_m2": 24.8, "spin_polarisation_of_current_percent": -20}, "structure": {"cell": {"a": 3.524, "c": 3.665}, "sites": [["Ti", "1a", 0, 0, 0], ["Co", "1c", 0.5, 0.5, 0], ["Ni", "2e", 0, 0.5, 0.5]], "relaxed_in": "r²SCAN", "starting_structure": "a calculated one from the Alexandria database"}, "ground_state": {"method": "r²SCAN", "program": "dft", "energy_above_hull_meV_per_atom": 34, "magnetic_order": "ferromagnetic"}, "notes_on_the_results": {"notes": ["The plasma frequency is 3.03 eV in the ab plane and 3.53 along c, with a root mean square of 3.21.", "The resistivity times λ is 24.8 × 10⁻¹⁶ Ω m² in the ab plane and 16.5 along c, with a harmonic mean of 21.3.", "The mean plasma frequency is 2.02 eV for the majority spin and 2.49 eV for the minority spin, which add in squares. In these sums the two spins have 0.03 and 0.40 states per eV and atom, with root-mean-square velocities of 7.88 and 2.60 × 10⁵ m/s. With one relaxation time, the current's spin polarisation is 20%, in favour of the minority spin."]}, "run_times": {"this_property": ["r²SCAN single point with band energies, 3 runs (4 atoms, 4,704 k-points, spin-polarised): from 7 s (bands at 164 k-points) to 14 s (bands at 320 k-points) on 16 vCPUs (AMD EPYC), summing to 30 s.", "BoltzTraP2, band interpolation and Boltzmann transport, 2 runs (4 atoms, 10 bands): 27 s (392 irreducible k-points) and 35 s (164 irreducible k-points) on 4 vCPUs (Intel Xeon).", "Together these used 12 vCPU-minutes."]}}